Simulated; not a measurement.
{"formula": "MgCdZn2Te4", "space_group": "I-42m", "property": "spin–orbit splittings at the band edges", "method": {"name": "r²SCAN with spin–orbit coupling", "program": "dft", "known_error": "In our tests on 11 semiconductors with no atom heavier than tellurium, r²SCAN's split-off energies were typically 5% under the measured ones (in Carrier and Wei, arXiv:cond-mat/0403409), while its gaps are usually too narrow, and its spin splittings have had only one test against measurement (Sakano et al., arXiv:1205.3005)."}, "notes": ["The bands, and so the gap, were made self-consistent with spin–orbit coupling, with no atom moved.", "The remaining notes are on the crystal's structure and ground state.", "The gap in r²SCAN+rVV10 is typically 20 to 30% too narrow, by our tests.", "With spin–orbit coupling a gap in r²SCAN+rVV10 is usually too narrow, so it needn't be nearer the real one than the gap without."], "values": {"r²SCAN_gap_without_the_coupling_eV": 1.86, "r²SCAN_gap_with_the_coupling_eV": 1.59, "valence_top_at": "Γ", "conduction_bottom_at": "Γ", "valence_split_off_energy_eV": 0.84, "valence_spin_splitting_meV": 0, "valence_spin_splitting_coefficient_α_eV_Å": "under 0.05", "conduction_spin_splitting_meV": 0, "conduction_spin_splitting_coefficient_α_eV_Å": "under 0.05"}, "structure": {"cell": {"a": 6.248, "c": 12.686}, "sites": [["Mg", "2a", 0, 0, 0], ["Cd", "2b", 0, 0, 0.5], ["Zn", "4d", 0, 0.5, 0.25], ["Te", "8i", 0.2469, 0.2469, 0.134]], "relaxed_in": "r²SCAN+rVV10", "starting_structure": "a calculated one from the Alexandria database"}, "ground_state": {"method": "r²SCAN+rVV10", "program": "dft", "energy_above_hull_meV_per_atom": 17, "magnetic_order": "none"}, "notes_on_the_results": {"notes": ["Without the coupling, the valence edge at Γ has three levels within 63 meV. With it, the second pair of levels there lies 42 meV lower than the first, and the third 866 meV lower. That fits one threefold level which the crystal field has split, with a split-off energy of 844 meV, though the levels' orbitals weren't examined.", "Without the coupling, the conduction edge isn't a threefold level that lies clear of the other bands, so it gets no split-off energy.", "Spins at the valence edge: the band's two branches lie within 1 meV of each other. Near Γ they have no splitting that is linear in k, or one with a coefficient under 0.05 eV Å.", "Spins at the conduction edge: the band's two branches lie within 1 meV of each other. Near Γ they have no splitting that is linear in k, or one with a coefficient under 0.05 eV Å."]}, "run_times": {"this_property": ["r²SCAN single point, 2 runs (8 atoms): 7 s (36 k-points) and 10 s (147 k-points) on 4 vCPUs (AMD EPYC).", "r²SCAN single point with band energies, 2 runs (8 atoms, 36 k-points): 10 s (bands at 17 k-points) and 16 s (bands at 39 k-points) on 4 vCPUs (AMD EPYC).", "r²SCAN+SOC single point with band energies (8 atoms, 36 k-points, with a search for the band edges): 2.4 min on 16 vCPUs (AMD EPYC).", "Together these used 42 vCPU-minutes."]}}